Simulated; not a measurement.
{"material": "amorphous AlDyO₃ on GaN", "family": "amorphous insulators on GaN and silicon carbide", "design": {"channel": "GaN", "host": "Al", "guest": "Dy", "share": 0.5, "nitrogen": 0}, "what": "one periodic stack of amorphous AlDyO₃ and GaN(0001), with two interfaces", "formula": "Al23Dy23Ga120H18N120O78", "method": "Quenched from the melt with the learned potential PET-MAD, and partly relaxed in r²SCAN (our DFT code) with the channel's inner planes held. The barriers use this stack's line-up, HSE06 edges for the channel, and dielectric-dependent PBE0 edges for the vibrating glass. The channel is two mirrored halves, whose backs are capped with hydrogen and face each other across a gap.", "check_against_measurements": {"summary": "Barriers for holes were compared with 18 photoemission values from three groups, mostly of simple oxides on GaN. A change of insulator within one group's values was 0.63 eV off, against 1.03 eV for predicting no change, but among the metal oxides alone it was hardly better than predicting no change. Barriers for electrons failed the same check (1.6 eV off, no better than no change), and oxynitrides, the interface's own dipole and the other properties are unchecked.", "properties": {"barrier for holes": {"bar": "missed, with an error in a change of 0.63 eV, where 0.5 was allowed and predicting no change gives 1.03", "least_change_taken_as_resolved": "0.65 eV"}}, "failed": {"barrier for electrons": "an error in a change of 1.63 eV, against a bar of 0.50 and 1.60 for predicting no change"}}, "known_limit": "Against 12 measured cases on GaN and SiC, ten of this method's conduction edges were within about 0.8 eV, as often high as low. MgO's was about 3 eV too low, and that of an oxide of Al and Ti 1.5 eV too high. So a change in the barrier for electrons between insulators was no better than predicting none. Where our DFT code holds a lanthanide's 4f shell in the core, it uses pslibrary's PAW files with an added f projector. That projector was set by agreement with VASP, so a repeat in VASP isn't wholly independent.", "caveats": ["The learned potential treated Dy as Y. DFT has Dy with its 4f shell in the core, so the edges leave out any 4f levels.", "By our own rule, a cell is partly crystallised if its cations' strongest Bragg peak is over half a perfect crystal's. Glassy ones have 0.15 to 0.4 of it, and some lie between.", "The hybrid's gaps of these glasses can miss those of real films by about 2 eV either way. Silica's is 9.9 eV against a measured 8.9 (Afanas'ev and Stesmans, 2000), and MgO's barriers on GaN are 2.3 eV for holes and 0.1 for electrons, against a measured 1.2 and 2.8 (Supardan and colleagues, 2019)."], "against_photoemission": "This very pair wasn't compared. In the check's Al₂O₃ on GaN, the insulator's conduction edge over the channel's valence edge is 0.13 eV above the median of 3 series of measurements (whose values span 0.8 eV), and the barrier for holes is within 0.1 eV of the median of 2 series of measurements (whose values span 0.8 eV). In the check's Al₀.₆₄Ti₀.₃₆O₁.₆₈ on GaN, the insulator's conduction edge over the channel's valence edge is 1.55 eV above one group's measured value, and the barrier for holes is 0.66 eV above one group's measured value. This design may miss by another amount.", "quench_ps": 13.8, "partly_crystallised": false, "strongest_bragg_peak_of_the_cations": 0.166, "barriers_ev": {"electrons": 1.549, "holes": 1.6}, "r2scan_gap_at_one_k_point_ev": 2.287, "largest_force_left_ev_angstrom": 0.065, "structure_from_learned_potential": {"lattice_angstrom": [[9.567, 5.524, 0.0], [-9.567, 5.524, 0.0], [0.0, 0.0, 46.684]], "sites_fractional": [["Ga", 0.0044, 0.4983, 0.5987], ["Ga", 0.1668, 0.8295, 0.6034], ["Ga", 0.0016, 0.9984, 0.6003], ["Ga", 0.1685, 0.3309, 0.6], ["Ga", 0.3388, 0.6679, 0.6017], ["Ga", 0.3354, 0.1633, 0.6031], ["Ga", 0.503, 0.5026, 0.6019], ["Ga", 0.6715, 0.8346, 0.6025], ["Ga", 0.5043, 0.0013, 0.6025], ["Ga", 0.672, 0.3356, 0.6006], ["Ga", 0.8333, 0.6629, 0.6012], ["Ga", 0.836, 0.1656, 0.5973], ["N", 0.1722, 0.6681, 0.5876], ["N", 0.3345, 0.997, 0.5888], ["N", 0.1705, 0.164, 0.5871], ["N", 0.3349, 0.4991, 0.5874], ["N", 0.5041, 0.8358, 0.5879], ["N", 0.5024, 0.3336, 0.5889], ["N", 0.6689, 0.6656, 0.5874], ["N", 0.8351, 0.9974, 0.5863], ["N", 0.668, 0.1673, 0.5868], ["N", 0.8363, 0.4995, 0.5862], ["N", 0.0014, 0.831, 0.5881], ["N", 0.0039, 0.332, 0.5857], ["Ga", 0.1682, 0.6679, 0.5457], ["Ga", 0.3333, 0.9994, 0.5465], ["Ga", 0.1675, 0.1661, 0.5455], ["Ga", 0.3337, 0.5003, 0.5456], ["Ga", 0.5008, 0.8341, 0.5461], ["Ga", 0.4999, 0.3334, 0.5462], ["Ga", 0.6669, 0.6666, 0.5458], ["Ga", 0.8331, 0.9985, 0.545], ["Ga", 0.6659, 0.1665, 0.5452], ["Ga", 0.8333, 0.5, 0.545], ["Ga", 0.0005, 0.8327, 0.5459], ["Ga", 0.001, 0.3335, 0.5444], ["N", 0.0, 0.5, 0.5317], ["N", 0.1667, 0.8333, 0.5317], ["N", 0.0, 0.0, 0.5317], ["N", 0.1667, 0.3333, 0.5317], ["N", 0.3333, 0.6667, 0.5317], ["N", 0.3333, 0.1667, 0.5317], ["N", 0.5, 0.5, 0.5317], ["N", 0.6667, 0.8333, 0.5317], ["N", 0.5, 0.0, 0.5317], ["N", 0.6667, 0.3333, 0.5317], ["N", 0.8333, 0.6667, 0.5317], ["N", 0.8333, 0.1667, 0.5317], ["Ga", 0.0, 0.5, 0.4897], ["Ga", 0.1667, 0.8333, 0.4897], ["Ga", 0.0, 0.0, 0.4897], ["Ga", 0.1667, 0.3333, 0.4897], ["Ga", 0.3333, 0.6667, 0.4897], ["Ga", 0.3333, 0.1667, 0.4897], ["Ga", 0.5, 0.5, 0.4897], ["Ga", 0.6667, 0.8333, 0.4897], ["Ga", 0.5, 0.0, 0.4897], ["Ga", 0.6667, 0.3333, 0.4897], ["Ga", 0.8333, 0.6667, 0.4897], ["Ga", 0.8333, 0.1667, 0.4897], ["N", 0.1667, 0.6667, 0.476], ["N", 0.3333, 1.0, 0.476], ["N", 0.1667, 0.1667, 0.476], ["N", 0.3333, 0.5, 0.476], ["N", 0.5, 0.8333, 0.476], ["N", 0.5, 0.3333, 0.476], ["N", 0.6667, 0.6667, 0.476], ["N", 0.8333, 1.0, 0.476], ["N", 0.6667, 0.1667, 0.476], ["N", 0.8333, 0.5, 0.476], ["N", 0.0, 0.8333, 0.476], ["N", 1.0, 0.3333, 0.476], ["Ga", 0.1667, 0.6667, 0.4341], ["Ga", 0.3333, 1.0, 0.4341], ["Ga", 0.1667, 0.1667, 0.4341], ["Ga", 0.3333, 0.5, 0.4341], ["Ga", 0.5, 0.8333, 0.4341], ["Ga", 0.5, 0.3333, 0.4341], ["Ga", 0.6667, 0.6667, 0.4341], ["Ga", 0.8333, 1.0, 0.4341], ["Ga", 0.6667, 0.1667, 0.4341], ["Ga", 0.8333, 0.5, 0.4341], ["Ga", 0.0, 0.8333, 0.4341], ["Ga", 1.0, 0.3333, 0.4341], ["N", 0.0, 0.5, 0.4204], ["N", 0.1667, 0.8333, 0.4204], ["N", 0.0, 0.0, 0.4204], ["N", 0.1667, 0.3333, 0.4204], ["N", 0.3333, 0.6667, 0.4204], ["N", 0.3333, 0.1667, 0.4204], ["N", 0.5, 0.5, 0.4204], ["N", 0.6667, 0.8333, 0.4204], ["N", 0.5, 0.0, 0.4204], ["N", 0.6667, 0.3333, 0.4204], ["N", 0.8333, 0.6667, 0.4204], ["N", 0.8333, 0.1667, 0.4204], ["Ga", 0.0, 0.5, 0.3785], ["Ga", 0.1667, 0.8333, 0.3785], ["Ga", 0.0, 0.0, 0.3785], ["Ga", 0.1667, 0.3333, 0.3785], ["Ga", 0.3333, 0.6667, 0.3785], ["Ga", 0.3333, 0.1667, 0.3785], ["Ga", 0.5, 0.5, 0.3785], ["Ga", 0.6667, 0.8333, 0.3785], ["Ga", 0.5, 0.0, 0.3785], ["Ga", 0.6667, 0.3333, 0.3785], ["Ga", 0.8333, 0.6667, 0.3785], ["Ga", 0.8333, 0.1667, 0.3785], ["N", 0.1667, 0.6667, 0.3648], ["N", 0.3333, 1.0, 0.3648], ["N", 0.1667, 0.1667, 0.3648], ["N", 0.3333, 0.5, 0.3648], ["N", 0.5, 0.8333, 0.3648], ["N", 0.5, 0.3333, 0.3648], ["N", 0.6667, 0.6667, 0.3648], ["N", 0.8333, 1.0, 0.3648], ["N", 0.6667, 0.1667, 0.3648], ["N", 0.8333, 0.5, 0.3648], ["N", 0.0, 0.8333, 0.3648], ["N", 1.0, 0.3333, 0.3648], ["H", 0.3333, 1.0, 0.3429], ["H", 0.1667, 0.1667, 0.3429], ["H", 0.3333, 0.5, 0.3429], ["H", 0.5, 0.8333, 0.3429], ["H", 0.6667, 0.6667, 0.3429], ["H", 0.6667, 0.1667, 0.3429], ["H", 0.8333, 0.5, 0.3429], ["H", 0.0, 0.8333, 0.3429], ["H", 1.0, 0.3333, 0.3429], ["Ga", 0.0036, 0.5066, 0.0042], ["Ga", 0.1648, 0.8367, 0.9985], ["Ga", 0.005, 0.0058, 0.997], ["Ga", 0.1778, 0.3397, 0.0004], ["Ga", 0.3375, 0.673, 0.9984], ["Ga", 0.3355, 0.1636, 0.0009], ["Ga", 0.5057, 0.5022, 0.9994], ["Ga", 0.6688, 0.8354, 0.0018], ["Ga", 0.503, 0.0034, 0.0004], ["Ga", 0.6798, 0.3345, 0.9986], ["Ga", 0.8329, 0.6714, 0.0029], ["Ga", 0.8392, 0.1698, 0.9998], ["N", 0.1692, 0.6724, 0.0134], ["N", 0.3325, 0.9971, 0.0138], ["N", 0.1717, 0.1703, 0.014], ["N", 0.341, 0.508, 0.0133], ["N", 0.5009, 0.8359, 0.014], ["N", 0.5067, 0.3324, 0.0122], ["N", 0.6656, 0.6675, 0.0153], ["N", 0.8395, 0.0036, 0.0134], ["N", 0.6723, 0.1685, 0.0143], ["N", 0.8369, 0.5036, 0.0144], ["N", 0.0029, 0.8399, 0.0138], ["N", 0.008, 0.34, 0.0128], ["Ga", 0.1684, 0.6688, 0.0557], ["Ga", 0.3331, 0.9993, 0.0555], ["Ga", 0.1668, 0.1662, 0.0554], ["Ga", 0.3349, 0.5016, 0.0552], ["Ga", 0.4999, 0.8336, 0.0555], ["Ga", 0.501, 0.3333, 0.0548], ["Ga", 0.6657, 0.6665, 0.0563], ["Ga", 0.835, 0.0005, 0.0552], ["Ga", 0.6672, 0.1669, 0.0555], ["Ga", 0.8326, 0.4998, 0.0564], ["Ga", 0.0014, 0.8357, 0.0553], ["Ga", 0.001, 0.3331, 0.0558], ["N", 0.0, 0.5, 0.0693], ["N", 0.1667, 0.8333, 0.0693], ["N", 0.0, 0.0, 0.0693], ["N", 0.1667, 0.3333, 0.0693], ["N", 0.3333, 0.6667, 0.0693], ["N", 0.3333, 0.1667, 0.0693], ["N", 0.5, 0.5, 0.0693], ["N", 0.6667, 0.8333, 0.0693], ["N", 0.5, 0.0, 0.0693], ["N", 0.6667, 0.3333, 0.0693], ["N", 0.8333, 0.6667, 0.0693], ["N", 0.8333, 0.1667, 0.0693], ["Ga", 0.0, 0.5, 0.1113], ["Ga", 0.1667, 0.8333, 0.1113], ["Ga", 0.0, 0.0, 0.1113], ["Ga", 0.1667, 0.3333, 0.1113], ["Ga", 0.3333, 0.6667, 0.1113], ["Ga", 0.3333, 0.1667, 0.1113], ["Ga", 0.5, 0.5, 0.1113], ["Ga", 0.6667, 0.8333, 0.1113], ["Ga", 0.5, 0.0, 0.1113], ["Ga", 0.6667, 0.3333, 0.1113], ["Ga", 0.8333, 0.6667, 0.1113], ["Ga", 0.8333, 0.1667, 0.1113], ["N", 0.1667, 0.6667, 0.125], ["N", 0.3333, 1.0, 0.125], ["N", 0.1667, 0.1667, 0.125], ["N", 0.3333, 0.5, 0.125], ["N", 0.5, 0.8333, 0.125], ["N", 0.5, 0.3333, 0.125], ["N", 0.6667, 0.6667, 0.125], ["N", 0.8333, 1.0, 0.125], ["N", 0.6667, 0.1667, 0.125], ["N", 0.8333, 0.5, 0.125], ["N", 0.0, 0.8333, 0.125], ["N", 1.0, 0.3333, 0.125], ["Ga", 0.1667, 0.6667, 0.1669], ["Ga", 0.3333, 1.0, 0.1669], ["Ga", 0.1667, 0.1667, 0.1669], ["Ga", 0.3333, 0.5, 0.1669], ["Ga", 0.5, 0.8333, 0.1669], ["Ga", 0.5, 0.3333, 0.1669], ["Ga", 0.6667, 0.6667, 0.1669], ["Ga", 0.8333, 1.0, 0.1669], ["Ga", 0.6667, 0.1667, 0.1669], ["Ga", 0.8333, 0.5, 0.1669], ["Ga", 0.0, 0.8333, 0.1669], ["Ga", 1.0, 0.3333, 0.1669], ["N", 0.0, 0.5, 0.1806], ["N", 0.1667, 0.8333, 0.1806], ["N", 0.0, 0.0, 0.1806], ["N", 0.1667, 0.3333, 0.1806], ["N", 0.3333, 0.6667, 0.1806], ["N", 0.3333, 0.1667, 0.1806], ["N", 0.5, 0.5, 0.1806], ["N", 0.6667, 0.8333, 0.1806], ["N", 0.5, 0.0, 0.1806], ["N", 0.6667, 0.3333, 0.1806], ["N", 0.8333, 0.6667, 0.1806], ["N", 0.8333, 0.1667, 0.1806], ["Ga", 0.0, 0.5, 0.2225], ["Ga", 0.1667, 0.8333, 0.2225], ["Ga", 0.0, 0.0, 0.2225], ["Ga", 0.1667, 0.3333, 0.2225], ["Ga", 0.3333, 0.6667, 0.2225], ["Ga", 0.3333, 0.1667, 0.2225], ["Ga", 0.5, 0.5, 0.2225], ["Ga", 0.6667, 0.8333, 0.2225], ["Ga", 0.5, 0.0, 0.2225], ["Ga", 0.6667, 0.3333, 0.2225], ["Ga", 0.8333, 0.6667, 0.2225], ["Ga", 0.8333, 0.1667, 0.2225], ["N", 0.1667, 0.6667, 0.2362], ["N", 0.3333, 1.0, 0.2362], ["N", 0.1667, 0.1667, 0.2362], ["N", 0.3333, 0.5, 0.2362], ["N", 0.5, 0.8333, 0.2362], ["N", 0.5, 0.3333, 0.2362], ["N", 0.6667, 0.6667, 0.2362], ["N", 0.8333, 1.0, 0.2362], ["N", 0.6667, 0.1667, 0.2362], ["N", 0.8333, 0.5, 0.2362], ["N", 0.0, 0.8333, 0.2362], ["N", 1.0, 0.3333, 0.2362], ["H", 0.3333, 1.0, 0.2581], ["H", 0.1667, 0.1667, 0.2581], ["H", 0.3333, 0.5, 0.2581], ["H", 0.5, 0.8333, 0.2581], ["H", 0.6667, 0.6667, 0.2581], ["H", 0.6667, 0.1667, 0.2581], ["H", 0.8333, 0.5, 0.2581], ["H", 0.0, 0.8333, 0.2581], ["H", 1.0, 0.3333, 0.2581], ["O", 0.6186, 0.6878, 0.8022], ["O", 0.0044, 0.496, 0.6378], ["Dy", 0.4457, 0.7625, 0.8922], ["O", 0.6521, 0.5831, 0.7474], ["O", 0.7142, 0.3416, 0.6405], ["Dy", 0.4273, 0.5195, 0.7259], ["Al", 0.9697, 0.0676, 0.7859], ["O", 0.5007, 0.7396, 0.849], ["O", 0.0223, 0.5318, 0.7586], ["O", 0.2325, 0.8386, 0.7724], ["Dy", 0.0512, 0.5889, 0.8645], ["O", 0.1286, 0.2282, 0.7928], ["O", 0.6916, 0.4862, 0.8045], ["O", 0.7537, 0.7021, 0.8549], ["Dy", 0.7625, 0.8218, 0.7355], ["Dy", 0.5272, 0.3208, 0.9409], ["Al", 0.8951, 0.8029, 0.8788], ["Al", 0.8305, 0.1465, 0.7066], ["O", 0.848, 0.185, 0.9611], ["O", 0.988, 0.0054, 0.6403], ["O", 0.1482, 0.3011, 0.6394], ["O", 0.2255, 0.7358, 0.9057], ["O", 0.3424, 0.6439, 0.8001], ["O", 0.3299, 0.1485, 0.9598], ["O", 0.52, 0.2159, 0.8408], ["O", 0.9462, 0.2656, 0.7326], ["Al", 0.8623, 0.5017, 0.6537], ["O", 0.2966, 0.7877, 0.6935], ["Dy", 0.3763, 0.2501, 0.8708], ["O", 0.9631, 0.9842, 0.7542], ["Dy", 0.8635, 0.5687, 0.7304], ["O", 0.2205, 0.0357, 0.8353], ["Dy", 0.9833, 0.8349, 0.6673], ["O", 0.3562, 0.6671, 0.6413], ["Al", 0.5905, 0.5319, 0.7825], ["O", 0.8426, 0.6414, 0.6404], ["Dy", 0.2622, 0.4149, 0.8234], ["O", 0.7142, 0.3458, 0.9594], ["O", 0.4596, 0.0484, 0.7134], ["Dy", 0.5146, 0.2338, 0.7347], ["O", 0.5584, 0.2835, 0.8984], ["Al", 0.5842, 0.6421, 0.8412], ["O", 0.5133, 0.9752, 0.9046], ["Dy", 0.6739, 0.0097, 0.9382], ["Al", 0.0999, 0.3085, 0.7136], ["Al", 0.1938, 0.1798, 0.9466], ["O", 0.7547, 0.2568, 0.8165], ["O", 0.1747, 0.2388, 0.8521], ["O", 0.9898, 0.1718, 0.6884], ["O", 0.5167, 0.6883, 0.6935], ["O", 0.8339, 0.1031, 0.788], ["Dy", 0.9044, 0.3503, 0.9292], ["O", 0.6925, 0.8618, 0.9021], ["O", 0.9433, 0.5624, 0.6874], ["Dy", 0.8725, 0.3203, 0.7702], ["Dy", 0.8871, 0.7209, 0.8145], ["O", 0.1601, 0.8254, 0.6433], ["O", 0.7371, 0.3557, 0.7437], ["O", 0.4093, 0.4141, 0.7797], ["O", 0.5327, 0.0403, 0.6419], ["Al", 0.5112, 0.7654, 0.7878], ["O", 0.2187, 0.3405, 0.962], ["O", 0.443, 0.59, 0.915], ["O", 0.8291, 0.6854, 0.9645], ["O", 0.307, 0.8447, 0.8446], ["Al", 0.1764, 0.6234, 0.9359], ["Dy", 0.1177, 0.9257, 0.7394], ["Al", 0.2153, 0.9174, 0.8615], ["Dy", 0.4904, 0.8675, 0.7158], ["O", 0.2827, 0.1135, 0.7625], ["O", 0.2709, 0.0265, 0.8912], ["O", 0.9473, 0.9835, 0.8726], ["O", 0.7383, 0.2056, 0.6879], ["O", 0.0022, 0.5699, 0.9473], ["O", 0.5217, 0.7477, 0.7512], ["Dy", 0.3615, 0.0127, 0.8003], ["Al", 0.2917, 0.4418, 0.9286], ["O", 0.545, 0.9326, 0.8009], ["O", 0.3125, 0.6804, 0.96], ["O", 0.8143, 0.1503, 0.9025], ["O", 0.8885, 0.736, 0.9127], ["O", 0.0383, 0.0408, 0.9586], ["Dy", 0.333, 0.9568, 0.9296], ["Al", 0.8028, 0.0122, 0.8805], ["O", 0.4556, 0.3593, 0.7054], ["O", 0.8962, 0.775, 0.7112], ["O", 0.5037, 0.0189, 0.9616], ["O", 0.9606, 0.9589, 0.8148], ["Al", 0.3408, 0.7138, 0.8333], ["O", 0.0314, 0.7882, 0.8614], ["Dy", 0.3361, 0.987, 0.671], ["O", 0.1626, 0.9801, 0.6947], ["Al", 0.5159, 0.6806, 0.6556], ["O", 0.142, 0.8338, 0.9582], ["O", 0.9561, 0.7283, 0.7693], ["O", 0.2241, 0.4536, 0.694], ["Al", 0.9714, 0.716, 0.9438], ["O", 0.7225, 0.9761, 0.7171], ["O", 0.2927, 0.2866, 0.916], ["Al", 0.7092, 0.0722, 0.8142], ["Dy", 0.6821, 0.2153, 0.8721], ["Dy", 0.3389, 0.3321, 0.6652], ["O", 0.6651, 0.8162, 0.6409], ["O", 0.2196, 0.558, 0.8513], ["Al", 0.6979, 0.1791, 0.6526], ["O", 0.4565, 0.4651, 0.8451], ["O", 0.5329, 0.1985, 0.7821], ["O", 0.3418, 0.1659, 0.6427], ["O", 0.2222, 0.3129, 0.7369], ["Al", 0.2597, 0.2561, 0.7679], ["Al", 0.0841, 0.677, 0.7806], ["Al", 0.9881, 0.1585, 0.651], ["O", 0.5299, 0.5007, 0.9602], ["Al", 0.0744, 0.0636, 0.8426], ["O", 0.8744, 0.4148, 0.8838], ["Al", 0.6247, 0.3046, 0.8109], ["Dy", 0.1727, 0.6023, 0.6706], ["O", 0.7316, 0.0477, 0.8503], ["Dy", 0.6701, 0.6921, 0.9343], ["O", 0.839, 0.1615, 0.6375], ["O", 0.1411, 0.4595, 0.9219], ["O", 0.0269, 0.6309, 0.8169], ["O", 0.6629, 0.8367, 0.9627], ["O", 0.4903, 0.5143, 0.642]]}, "structure_after_r2scan": {"lattice_angstrom": [[9.567, 5.524, 0.0], [-9.567, 5.524, 0.0], [0.0, 0.0, 46.684]], "sites_fractional": [["Ga", 0.001, 0.4969, 0.5982], ["Ga", 0.1628, 0.8282, 0.6032], ["Ga", 0.9978, 0.9967, 0.6003], ["Ga", 0.1638, 0.3284, 0.6002], ["Ga", 0.3338, 0.6649, 0.6016], ["Ga", 0.3322, 0.1618, 0.603], ["Ga", 0.4991, 0.5001, 0.602], ["Ga", 0.6663, 0.8315, 0.6027], ["Ga", 0.4996, 0.9987, 0.6021], ["Ga", 0.6686, 0.3335, 0.6001], ["Ga", 0.8298, 0.6611, 0.6004], ["Ga", 0.8317, 0.1636, 0.5972], ["N", 0.1689, 0.6669, 0.5874], ["N", 0.331, 0.9958, 0.5886], ["N", 0.1672, 0.1624, 0.5873], ["N", 0.3309, 0.4962, 0.5875], ["N", 0.4998, 0.8332, 0.588], ["N", 0.4993, 0.332, 0.5888], ["N", 0.6648, 0.6637, 0.5874], ["N", 0.8309, 0.9951, 0.5865], ["N", 0.6644, 0.1651, 0.5866], ["N", 0.8331, 0.4976, 0.5859], ["N", 0.998, 0.83, 0.5879], ["N", 0.0002, 0.3299, 0.5857], ["Ga", 0.1681, 0.668, 0.5457], ["Ga", 0.3329, 0.9994, 0.5464], ["Ga", 0.1672, 0.1661, 0.5456], ["Ga", 0.3331, 0.4998, 0.5457], ["Ga", 0.5003, 0.8337, 0.5461], ["Ga", 0.4994, 0.3333, 0.5462], ["Ga", 0.6663, 0.6665, 0.5458], ["Ga", 0.8326, 0.9981, 0.5451], ["Ga", 0.6655, 0.1662, 0.545], ["Ga", 0.833, 0.4999, 0.5448], ["Ga", 0.0002, 0.8329, 0.5458], ["Ga", 0.0007, 0.3332, 0.5445], ["N", 0.0, 0.5, 0.5317], ["N", 0.1667, 0.8333, 0.5317], ["N", 0.0, 0.0, 0.5317], ["N", 0.1667, 0.3333, 0.5317], ["N", 0.3333, 0.6667, 0.5317], ["N", 0.3333, 0.1667, 0.5317], ["N", 0.5, 0.5, 0.5317], ["N", 0.6667, 0.8333, 0.5317], ["N", 0.5, 0.0, 0.5317], ["N", 0.6667, 0.3333, 0.5317], ["N", 0.8333, 0.6667, 0.5317], ["N", 0.8333, 0.1667, 0.5317], ["Ga", 0.0, 0.5, 0.4897], ["Ga", 0.1667, 0.8333, 0.4897], ["Ga", 0.0, 0.0, 0.4897], ["Ga", 0.1667, 0.3333, 0.4897], ["Ga", 0.3333, 0.6667, 0.4897], ["Ga", 0.3333, 0.1667, 0.4897], ["Ga", 0.5, 0.5, 0.4897], ["Ga", 0.6667, 0.8333, 0.4897], ["Ga", 0.5, 0.0, 0.4897], ["Ga", 0.6667, 0.3333, 0.4897], ["Ga", 0.8333, 0.6667, 0.4897], ["Ga", 0.8333, 0.1667, 0.4897], ["N", 0.1667, 0.6667, 0.476], ["N", 0.3333, 1.0, 0.476], ["N", 0.1667, 0.1667, 0.476], ["N", 0.3333, 0.5, 0.476], ["N", 0.5, 0.8333, 0.476], ["N", 0.5, 0.3333, 0.476], ["N", 0.6667, 0.6667, 0.476], ["N", 0.8333, 1.0, 0.476], ["N", 0.6667, 0.1667, 0.476], ["N", 0.8333, 0.5, 0.476], ["N", 0.0, 0.8333, 0.476], ["N", 1.0, 0.3333, 0.476], ["Ga", 0.1667, 0.6667, 0.4341], ["Ga", 0.3333, 1.0, 0.4341], ["Ga", 0.1667, 0.1667, 0.4341], ["Ga", 0.3333, 0.5, 0.4341], ["Ga", 0.5, 0.8333, 0.4341], ["Ga", 0.5, 0.3333, 0.4341], ["Ga", 0.6667, 0.6667, 0.4341], ["Ga", 0.8333, 1.0, 0.4341], ["Ga", 0.6667, 0.1667, 0.4341], ["Ga", 0.8333, 0.5, 0.4341], ["Ga", 0.0, 0.8333, 0.4341], ["Ga", 1.0, 0.3333, 0.4341], ["N", 0.0, 0.5, 0.4204], ["N", 0.1667, 0.8333, 0.4204], ["N", 0.0, 0.0, 0.4204], ["N", 0.1667, 0.3333, 0.4204], ["N", 0.3333, 0.6667, 0.4204], ["N", 0.3333, 0.1667, 0.4204], ["N", 0.5, 0.5, 0.4204], ["N", 0.6667, 0.8333, 0.4204], ["N", 0.5, 0.0, 0.4204], ["N", 0.6667, 0.3333, 0.4204], ["N", 0.8333, 0.6667, 0.4204], ["N", 0.8333, 0.1667, 0.4204], ["Ga", 0.0, 0.5, 0.3785], ["Ga", 0.1667, 0.8333, 0.3785], ["Ga", 0.0, 0.0, 0.3785], ["Ga", 0.1667, 0.3333, 0.3785], ["Ga", 0.3333, 0.6667, 0.3785], ["Ga", 0.3333, 0.1667, 0.3785], ["Ga", 0.5, 0.5, 0.3785], ["Ga", 0.6667, 0.8333, 0.3785], ["Ga", 0.5, 0.0, 0.3785], ["Ga", 0.6667, 0.3333, 0.3785], ["Ga", 0.8333, 0.6667, 0.3785], ["Ga", 0.8333, 0.1667, 0.3785], ["N", 0.1667, 0.6667, 0.3648], ["N", 0.3333, 1.0, 0.3648], ["N", 0.1667, 0.1667, 0.3648], ["N", 0.3333, 0.5, 0.3648], ["N", 0.5, 0.8333, 0.3648], ["N", 0.5, 0.3333, 0.3648], ["N", 0.6667, 0.6667, 0.3648], ["N", 0.8333, 1.0, 0.3648], ["N", 0.6667, 0.1667, 0.3648], ["N", 0.8333, 0.5, 0.3648], ["N", 0.0, 0.8333, 0.3648], ["N", 1.0, 0.3333, 0.3648], ["H", 0.3333, 1.0, 0.3429], ["H", 0.1667, 0.1667, 0.3429], ["H", 0.3333, 0.5, 0.3429], ["H", 0.5, 0.8333, 0.3429], ["H", 0.6667, 0.6667, 0.3429], ["H", 0.6667, 0.1667, 0.3429], ["H", 0.8333, 0.5, 0.3429], ["H", 0.0, 0.8333, 0.3429], ["H", 1.0, 0.3333, 0.3429], ["Ga", 0.0023, 0.5072, 0.004], ["Ga", 0.1627, 0.838, 0.9978], ["Ga", 0.0012, 0.0053, 0.9973], ["Ga", 0.1744, 0.3403, 0.0009], ["Ga", 0.3334, 0.6683, 0.9988], ["Ga", 0.3316, 0.1639, 0.0012], ["Ga", 0.503, 0.503, 0.0001], ["Ga", 0.666, 0.8358, 0.0019], ["Ga", 0.4985, 0.0019, 0.9998], ["Ga", 0.6771, 0.3341, 0.9982], ["Ga", 0.8311, 0.6716, 0.0029], ["Ga", 0.8367, 0.1705, 0.9995], ["N", 0.1675, 0.6738, 0.0131], ["N", 0.33, 0.9977, 0.0136], ["N", 0.1682, 0.1701, 0.0141], ["N", 0.3385, 0.5059, 0.0142], ["N", 0.4969, 0.8345, 0.0138], ["N", 0.5045, 0.3325, 0.0121], ["N", 0.6643, 0.6687, 0.0153], ["N", 0.8365, 0.0042, 0.0134], ["N", 0.6687, 0.1673, 0.0138], ["N", 0.8348, 0.5031, 0.0141], ["N", 0.0013, 0.8401, 0.0137], ["N", 0.0048, 0.3401, 0.013], ["Ga", 0.1681, 0.6692, 0.0555], ["Ga", 0.3327, 0.9991, 0.0554], ["Ga", 0.1663, 0.1662, 0.0555], ["Ga", 0.3346, 0.5012, 0.0556], ["Ga", 0.4992, 0.8334, 0.0554], ["Ga", 0.5009, 0.3332, 0.0548], ["Ga", 0.6657, 0.6668, 0.0564], ["Ga", 0.8347, 0.0007, 0.0552], ["Ga", 0.6666, 0.1665, 0.0553], ["Ga", 0.8324, 0.4997, 0.0562], ["Ga", 0.0014, 0.8357, 0.0552], ["Ga", 0.0005, 0.3332, 0.0558], ["N", 0.0, 0.5, 0.0693], ["N", 0.1667, 0.8333, 0.0693], ["N", 0.0, 0.0, 0.0693], ["N", 0.1667, 0.3333, 0.0693], ["N", 0.3333, 0.6667, 0.0693], ["N", 0.3333, 0.1667, 0.0693], ["N", 0.5, 0.5, 0.0693], ["N", 0.6667, 0.8333, 0.0693], ["N", 0.5, 0.0, 0.0693], ["N", 0.6667, 0.3333, 0.0693], ["N", 0.8333, 0.6667, 0.0693], ["N", 0.8333, 0.1667, 0.0693], ["Ga", 0.0, 0.5, 0.1113], ["Ga", 0.1667, 0.8333, 0.1113], ["Ga", 0.0, 0.0, 0.1113], ["Ga", 0.1667, 0.3333, 0.1113], ["Ga", 0.3333, 0.6667, 0.1113], ["Ga", 0.3333, 0.1667, 0.1113], ["Ga", 0.5, 0.5, 0.1113], ["Ga", 0.6667, 0.8333, 0.1113], ["Ga", 0.5, 0.0, 0.1113], ["Ga", 0.6667, 0.3333, 0.1113], ["Ga", 0.8333, 0.6667, 0.1113], ["Ga", 0.8333, 0.1667, 0.1113], ["N", 0.1667, 0.6667, 0.125], ["N", 0.3333, 1.0, 0.125], ["N", 0.1667, 0.1667, 0.125], ["N", 0.3333, 0.5, 0.125], ["N", 0.5, 0.8333, 0.125], ["N", 0.5, 0.3333, 0.125], ["N", 0.6667, 0.6667, 0.125], ["N", 0.8333, 1.0, 0.125], ["N", 0.6667, 0.1667, 0.125], ["N", 0.8333, 0.5, 0.125], ["N", 0.0, 0.8333, 0.125], ["N", 1.0, 0.3333, 0.125], ["Ga", 0.1667, 0.6667, 0.1669], ["Ga", 0.3333, 1.0, 0.1669], ["Ga", 0.1667, 0.1667, 0.1669], ["Ga", 0.3333, 0.5, 0.1669], ["Ga", 0.5, 0.8333, 0.1669], ["Ga", 0.5, 0.3333, 0.1669], ["Ga", 0.6667, 0.6667, 0.1669], ["Ga", 0.8333, 1.0, 0.1669], ["Ga", 0.6667, 0.1667, 0.1669], ["Ga", 0.8333, 0.5, 0.1669], ["Ga", 0.0, 0.8333, 0.1669], ["Ga", 1.0, 0.3333, 0.1669], ["N", 0.0, 0.5, 0.1806], ["N", 0.1667, 0.8333, 0.1806], ["N", 0.0, 0.0, 0.1806], ["N", 0.1667, 0.3333, 0.1806], ["N", 0.3333, 0.6667, 0.1806], ["N", 0.3333, 0.1667, 0.1806], ["N", 0.5, 0.5, 0.1806], ["N", 0.6667, 0.8333, 0.1806], ["N", 0.5, 0.0, 0.1806], ["N", 0.6667, 0.3333, 0.1806], ["N", 0.8333, 0.6667, 0.1806], ["N", 0.8333, 0.1667, 0.1806], ["Ga", 0.0, 0.5, 0.2225], ["Ga", 0.1667, 0.8333, 0.2225], ["Ga", 0.0, 0.0, 0.2225], ["Ga", 0.1667, 0.3333, 0.2225], ["Ga", 0.3333, 0.6667, 0.2225], ["Ga", 0.3333, 0.1667, 0.2225], ["Ga", 0.5, 0.5, 0.2225], ["Ga", 0.6667, 0.8333, 0.2225], ["Ga", 0.5, 0.0, 0.2225], ["Ga", 0.6667, 0.3333, 0.2225], ["Ga", 0.8333, 0.6667, 0.2225], ["Ga", 0.8333, 0.1667, 0.2225], ["N", 0.1667, 0.6667, 0.2362], ["N", 0.3333, 1.0, 0.2362], ["N", 0.1667, 0.1667, 0.2362], ["N", 0.3333, 0.5, 0.2362], ["N", 0.5, 0.8333, 0.2362], ["N", 0.5, 0.3333, 0.2362], ["N", 0.6667, 0.6667, 0.2362], ["N", 0.8333, 1.0, 0.2362], ["N", 0.6667, 0.1667, 0.2362], ["N", 0.8333, 0.5, 0.2362], ["N", 0.0, 0.8333, 0.2362], ["N", 1.0, 0.3333, 0.2362], ["H", 0.3333, 1.0, 0.2581], ["H", 0.1667, 0.1667, 0.2581], ["H", 0.3333, 0.5, 0.2581], ["H", 0.5, 0.8333, 0.2581], ["H", 0.6667, 0.6667, 0.2581], ["H", 0.6667, 0.1667, 0.2581], ["H", 0.8333, 0.5, 0.2581], ["H", 0.0, 0.8333, 0.2581], ["H", 1.0, 0.3333, 0.2581], ["O", 0.5877, 0.6663, 0.8035], ["O", 0.9966, 0.4945, 0.6371], ["Dy", 0.4437, 0.7635, 0.8936], ["O", 0.6198, 0.5645, 0.7481], ["O", 0.7066, 0.337, 0.64], ["Dy", 0.4007, 0.5051, 0.7266], ["Al", 0.9342, 0.0507, 0.7847], ["O", 0.4581, 0.7071, 0.8503], ["O", 0.9872, 0.5179, 0.755], ["O", 0.1935, 0.8175, 0.7712], ["Dy", 0.9887, 0.5435, 0.8575], ["O", 0.0948, 0.2071, 0.7925], ["O", 0.6572, 0.4647, 0.8052], ["O", 0.7194, 0.6776, 0.8558], ["Dy", 0.7352, 0.8024, 0.735], ["Dy", 0.5148, 0.3212, 0.942], ["Al", 0.8674, 0.7809, 0.878], ["Al", 0.8087, 0.1308, 0.7067], ["O", 0.8423, 0.1865, 0.9607], ["O", 0.9777, 0.9998, 0.6402], ["O", 0.1362, 0.2946, 0.6397], ["O", 0.2451, 0.7508, 0.9094], ["O", 0.3144, 0.6236, 0.8006], ["O", 0.3214, 0.1504, 0.9603], ["O", 0.4881, 0.195, 0.8427], ["O", 0.9198, 0.2488, 0.7334], ["Al", 0.8532, 0.4978, 0.6527], ["O", 0.2864, 0.7819, 0.6916], ["Dy", 0.3419, 0.2292, 0.8721], ["O", 0.9333, 0.9703, 0.7529], ["Dy", 0.8304, 0.5498, 0.7285], ["O", 0.178, 0.9975, 0.8318], ["Dy", 0.97, 0.8275, 0.6669], ["O", 0.3421, 0.6563, 0.6412], ["Al", 0.5569, 0.5103, 0.7831], ["O", 0.8336, 0.6369, 0.6395], ["Dy", 0.2308, 0.3894, 0.823], ["O", 0.7023, 0.3415, 0.9588], ["O", 0.4417, 0.0373, 0.7143], ["Dy", 0.4802, 0.2161, 0.7363], ["O", 0.504, 0.2298, 0.9021], ["Al", 0.5489, 0.6161, 0.8425], ["O", 0.5158, 0.9848, 0.9029], ["Dy", 0.6704, 0.0105, 0.9385], ["Al", 0.0755, 0.2969, 0.7144], ["Al", 0.1825, 0.1793, 0.9472], ["O", 0.7265, 0.2413, 0.8171], ["O", 0.1458, 0.2106, 0.851], ["O", 0.9707, 0.1616, 0.6887], ["O", 0.4967, 0.673, 0.694], ["O", 0.8002, 0.0882, 0.787], ["Dy", 0.8971, 0.3477, 0.9274], ["O", 0.6796, 0.8559, 0.9026], ["O", 0.928, 0.5549, 0.6868], ["Dy", 0.8396, 0.3075, 0.7699], ["Dy", 0.8442, 0.7007, 0.8129], ["O", 0.1504, 0.8244, 0.6428], ["O", 0.7033, 0.3379, 0.7434], ["O", 0.3766, 0.3921, 0.7807], ["O", 0.5218, 0.0365, 0.6414], ["Al", 0.4825, 0.7478, 0.7891], ["O", 0.2056, 0.3379, 0.9624], ["O", 0.4375, 0.5856, 0.9148], ["O", 0.8249, 0.684, 0.9646], ["O", 0.2691, 0.816, 0.8429], ["Al", 0.1712, 0.6224, 0.936], ["Dy", 0.0869, 0.9094, 0.7391], ["Al", 0.1766, 0.8872, 0.8595], ["Dy", 0.4695, 0.8553, 0.7169], ["O", 0.2533, 0.0953, 0.7622], ["O", 0.2311, 0.0006, 0.8883], ["O", 0.9216, 0.9602, 0.8705], ["O", 0.7225, 0.1958, 0.6879], ["O", 0.9954, 0.5701, 0.9457], ["O", 0.4958, 0.7327, 0.7522], ["Dy", 0.3291, 0.9861, 0.7998], ["Al", 0.2824, 0.4457, 0.93], ["O", 0.5163, 0.9156, 0.8015], ["O", 0.2945, 0.6378, 0.9609], ["O", 0.809, 0.1429, 0.9018], ["O", 0.8744, 0.7291, 0.9126], ["O", 0.0286, 0.0373, 0.9587], ["Dy", 0.3322, 0.9708, 0.9264], ["Al", 0.7884, 0.0025, 0.8799], ["O", 0.4331, 0.347, 0.7061], ["O", 0.8716, 0.7619, 0.7099], ["O", 0.4919, 0.0065, 0.9608], ["O", 0.921, 0.9372, 0.813], ["Al", 0.2993, 0.6806, 0.8343], ["O", 0.9937, 0.7537, 0.8594], ["Dy", 0.3242, 0.9811, 0.6713], ["O", 0.1462, 0.9679, 0.6949], ["Al", 0.5016, 0.6718, 0.656], ["O", 0.1398, 0.834, 0.9575], ["O", 0.9165, 0.7111, 0.7674], ["O", 0.2016, 0.4438, 0.6952], ["Al", 0.9665, 0.7169, 0.9433], ["O", 0.699, 0.9586, 0.7158], ["O", 0.2763, 0.2845, 0.9164], ["Al", 0.6806, 0.0568, 0.8145], ["Dy", 0.6404, 0.1818, 0.8747], ["Dy", 0.3267, 0.3257, 0.6652], ["O", 0.65, 0.8081, 0.6411], ["O", 0.1639, 0.52, 0.8478], ["Al", 0.687, 0.1734, 0.6524], ["O", 0.423, 0.4392, 0.8457], ["O", 0.5014, 0.1781, 0.7835], ["O", 0.3334, 0.1628, 0.6427], ["O", 0.1974, 0.2991, 0.7373], ["Al", 0.2277, 0.2359, 0.7681], ["Al", 0.0423, 0.6577, 0.7781], ["Al", 0.9758, 0.1517, 0.6514], ["O", 0.5195, 0.5034, 0.9609], ["Al", 0.0432, 0.0384, 0.8401], ["O", 0.8294, 0.3908, 0.8844], ["Al", 0.5915, 0.2832, 0.8126], ["Dy", 0.1589, 0.592, 0.6707], ["O", 0.7048, 0.0275, 0.8503], ["Dy", 0.663, 0.6905, 0.9351], ["O", 0.8291, 0.1571, 0.6373], ["O", 0.1311, 0.4588, 0.92], ["O", 0.9723, 0.5946, 0.8128], ["O", 0.658, 0.8376, 0.9628], ["O", 0.4792, 0.5067, 0.642]]}, "definitions": "The barrier for holes is the channel's valence edge less the insulator's, and that for electrons is the insulator's conduction edge less the channel's. By our own rule, the glass's valence edge passes over one filled level for every 20 anions, which in oxides usually puts it 0.2 to 0.7 eV under the highest, and with nitrogen can put it further. Its conduction edge passes over up to as many empty levels that are spread over fewer than ten atoms.", "run_times": ["r²SCAN and HSE06 on the channel's crystal in our DFT code (4 atoms): 11 s on 16 vCPUs (Intel Xeon).", "melt, quench and vibrations of the glass with PET-MAD, 6 runs (110 atoms): 908 to 1,233 s each on 4 vCPUs (Intel Xeon).", "r²SCAN relaxation of the glass in our DFT code, 6 runs (110 atoms): 151 to 735 s each on 16 vCPUs (AMD EPYC, Intel Xeon).", "levels of the glass in our DFT code, once with HSE06 and twice with dielectric-dependent PBE0, 6 runs (110 atoms): 207 to 403 s each on 16 vCPUs (AMD EPYC, Intel Xeon).", "melt and quench of the insulator on the channel with PET-MAD, 10 runs (292 atoms): 682 to 1,848 s each on 16 vCPUs (AMD EPYC, Intel Xeon).", "r²SCAN relaxation of the stack in our DFT code, 10 runs (382 atoms): 296 to 833 s each on 16 vCPUs (AMD EPYC, Intel Xeon)."]}